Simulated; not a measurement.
{"formula": "Ga5O7(OH)", "space_group": "P6_3mc", "property": "Raman spectrum", "method": {"name": "harmonic modes at Γ, from force constants, Born charges and Raman tensors by perturbation theory in r²SCAN, with Placzek's formula for a powder's areas at 532 nm and 300 K, off resonance", "program": "The DFT code, with our own scripts for the modes, their symmetries and their areas", "known_error": "In our tests on 40 insulators, half of 110 measured Raman lines were met within 1.4%, and nine in ten within 7%; the line of largest area was the one that is measured strongest in 8 of 10 crystals (whose spectra we took from memory), and no efficiency was set against a measured one."}, "notes": ["Strongest means of largest area. Widths aren't calculated, and a narrow line may stand taller.", "Only a few kinds of bond are examined in naming a mode's motion, so it may also stretch others.", "Polar modes are given at their transverse frequencies, with only the Raman area that is scattered within about 15 cm⁻¹ of those. Their longitudinal and oblique waves scatter at other frequencies, and are left out of the lines, the total and the shares.", "Stability away from Γ wasn't calculated.", "The remaining notes are on the crystal's structure and ground state.", "The gap in r²SCAN is typically 20 to 30% too narrow, by our tests."], "structure": {"cell": {"a": 5.824, "c": 9.063}, "sites": [["Ga", "2b", "1/3", "2/3", 0], ["Ga", "2b", "1/3", "2/3", 0.3829], ["Ga", "6c", 0.1661, 0.8339, 0.6795], ["O", "2a", 0, 0, 0.0579], ["O", "2b", "1/3", "2/3", 0.7912], ["O", "6c", 0.165, 0.835, 0.2826], ["O", "6c", 0.4849, 0.5151, 0.5433], ["H", "2a", 0, 0, 0.4502]], "relaxed_in": "r²SCAN", "starting_structure": "a calculated one from the Materials Cloud three-dimensional crystals database, as copied in the data set Massive Atomic Diversity"}, "values": {"lines_allowed_by_symmetry": 37, "strongest_line_cm-1": 3546, "strongest_line_percent_of_area": 32, "strongest_line_efficiency_1e-9_per_cm_per_sr": 46, "total_efficiency_1e-9_per_cm_per_sr": 140, "lines": [{"frequency_cm-1": 87, "symmetry": "E2", "area_percent_of_strongest": 2, "kinetic_energy_and_motion": "Ga 76%, O 24%"}, {"frequency_cm-1": 143, "symmetry": "E2", "area_percent_of_strongest": "<1", "kinetic_energy_and_motion": "Ga 88%"}, {"frequency_cm-1": 147, "symmetry": "E1", "area_percent_of_strongest": 4, "kinetic_energy_and_motion": "Ga 78%, O 21%"}, {"frequency_cm-1": 165, "symmetry": "E2", "area_percent_of_strongest": "<1", "kinetic_energy_and_motion": "Ga 77%, O 23%"}, {"frequency_cm-1": 185, "symmetry": "E1", "area_percent_of_strongest": 6, "kinetic_energy_and_motion": "Ga 87%"}, {"frequency_cm-1": 190, "symmetry": "E2", "area_percent_of_strongest": "<1", "kinetic_energy_and_motion": "Ga 88%"}, {"frequency_cm-1": 193, "symmetry": "A1", "area_percent_of_strongest": "<1", "kinetic_energy_and_motion": "Ga 90%"}, {"frequency_cm-1": 199, "symmetry": "E1", "area_percent_of_strongest": 6, "kinetic_energy_and_motion": "Ga 69%, O 31%"}, {"frequency_cm-1": 231, "symmetry": "E2", "area_percent_of_strongest": 17, "kinetic_energy_and_motion": "O 77%, Ga 21%"}, {"frequency_cm-1": 240, "symmetry": "A1", "area_percent_of_strongest": "<1", "kinetic_energy_and_motion": "Ga 64%, O 35%"}, {"frequency_cm-1": 283, "symmetry": "E1", "area_percent_of_strongest": 2, "kinetic_energy_and_motion": "O 51%, Ga 44%"}, {"frequency_cm-1": 312, "symmetry": "E1", "area_percent_of_strongest": 2, "kinetic_energy_and_motion": "Ga 85%, O 15%"}, {"frequency_cm-1": 334, "symmetry": "E2", "area_percent_of_strongest": 2, "kinetic_energy_and_motion": "Ga 77%, O 19%"}, {"frequency_cm-1": 338, "symmetry": "A1", "area_percent_of_strongest": 22, "kinetic_energy_and_motion": "Ga 55%, O 45%"}, {"frequency_cm-1": 345, "symmetry": "E1", "area_percent_of_strongest": 4, "kinetic_energy_and_motion": "O 78%, Ga 19%; stretches Ga–O"}, {"frequency_cm-1": 357, "symmetry": "E2", "area_percent_of_strongest": 7, "kinetic_energy_and_motion": "O 77%, Ga 22%; stretches Ga–O"}, {"frequency_cm-1": 390, "symmetry": "E1", "area_percent_of_strongest": 1, "kinetic_energy_and_motion": "O 91%; stretches Ga–O"}, {"frequency_cm-1": 394, "symmetry": "A1", "area_percent_of_strongest": 1, "kinetic_energy_and_motion": "Ga 89%"}, {"frequency_cm-1": 420, "symmetry": "E2", "area_percent_of_strongest": 8, "kinetic_energy_and_motion": "O 94%; stretches Ga–O"}, {"frequency_cm-1": 439, "symmetry": "E1", "area_percent_of_strongest": "<1", "kinetic_energy_and_motion": "O 83%, Ga 17%; stretches Ga–O"}, {"frequency_cm-1": 451, "symmetry": "E2", "area_percent_of_strongest": 1, "kinetic_energy_and_motion": "O 79%, Ga 16%; stretches Ga–O"}, {"frequency_cm-1": 454, "symmetry": "E2", "area_percent_of_strongest": "<1", "kinetic_energy_and_motion": "O 88%; stretches Ga–O"}, {"frequency_cm-1": 465, "symmetry": "A1", "area_percent_of_strongest": 4, "kinetic_energy_and_motion": "O 93%; stretches Ga–O"}, {"frequency_cm-1": 469, "symmetry": "E1", "area_percent_of_strongest": 2, "kinetic_energy_and_motion": "O 87%; stretches Ga–O"}, {"frequency_cm-1": 523, "symmetry": "A1", "area_percent_of_strongest": 21, "kinetic_energy_and_motion": "O 81%, Ga 15%; shifts OH groups"}, {"frequency_cm-1": 561, "symmetry": "E1", "area_percent_of_strongest": 4, "kinetic_energy_and_motion": "O 94%; stretches Ga–O"}, {"frequency_cm-1": 575, "symmetry": "E2", "area_percent_of_strongest": 6, "kinetic_energy_and_motion": "O 91%; stretches Ga–O"}, {"frequency_cm-1": 589, "symmetry": "E2", "area_percent_of_strongest": 2, "kinetic_energy_and_motion": "O 95%; stretches Ga–O"}, {"frequency_cm-1": 592, "symmetry": "E1", "area_percent_of_strongest": 3, "kinetic_energy_and_motion": "O 91%; stretches Ga–O"}, {"frequency_cm-1": 596, "symmetry": "A1", "area_percent_of_strongest": 9, "kinetic_energy_and_motion": "O 95%; stretches Ga–O"}, {"frequency_cm-1": 644, "symmetry": "E2", "area_percent_of_strongest": 2, "kinetic_energy_and_motion": "O 97%; stretches Ga–O"}, {"frequency_cm-1": 646, "symmetry": "E1", "area_percent_of_strongest": "<1", "kinetic_energy_and_motion": "O 98%; stretches Ga–O"}, {"frequency_cm-1": 718, "symmetry": "A1", "area_percent_of_strongest": 19, "kinetic_energy_and_motion": "O 98%; stretches Ga–O"}, {"frequency_cm-1": 735, "symmetry": "A1", "area_percent_of_strongest": 7, "kinetic_energy_and_motion": "O 100%; stretches Ga–O"}, {"frequency_cm-1": 752, "symmetry": "E1", "area_percent_of_strongest": 20, "kinetic_energy_and_motion": "H 80%, O 20%; turns OH groups"}, {"frequency_cm-1": 760, "symmetry": "E2", "area_percent_of_strongest": 20, "kinetic_energy_and_motion": "H 84%, O 15%; turns OH groups"}, {"frequency_cm-1": 3546, "symmetry": "A1", "area_percent_of_strongest": 100, "kinetic_energy_and_motion": "H 94%; stretches O–H"}], "optical_modes_by_where_symmetry_allows_them": {"Raman": "14E2", "Raman and infrared": "10A1 + 13E1", "neither Raman nor infrared": "3A2 + 11B1 + 3B2"}, "mean_electronic_permittivity": 3.78}, "ground_state": {"method": "r²SCAN", "program": "dft", "energy_above_hull_meV_per_atom": 10, "magnetic_order": "none"}, "notes_on_the_results": {"notes": ["In the vibration at 3546 cm⁻¹, with the largest move of an atom taken as 0.1 Å, the first-order changes of length include +0.11 Å for O–H (0.98 Å long).", "For the three strongest lines, the sites with at least 15% of the kinetic energy are: H (94%) in the A1 line at 3546 cm⁻¹; Ga3 (44%) and O3 (27%) in the A1 line at 338 cm⁻¹; O1 (63%) and Ga3 (15%) in the A1 line at 523 cm⁻¹. An element's sites are numbered in the structure's order."]}, "run_times": {"this_property": ["r²SCAN DFPT Γ-point phonons, permittivity and Born charges with their ground state (28 atoms, 48 k-points, further k-points of its own for the field's response): 63 s on 16 vCPUs (AMD EPYC).", "r²SCAN DFPT Raman tensors and χ⁽²⁾ with their ground state (28 atoms, 18 k-points, 75-point k-mesh for the density and further k-points of its own for the field's response): 4.6 min on 16 vCPUs (Intel Xeon).", "Together these used 91 vCPU-minutes."]}}